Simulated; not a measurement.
{"formula": "K2SrCdF6", "space_group": "P2_1/c", "property": "spin–orbit splittings at the band edges", "method": {"name": "r²SCAN with spin–orbit coupling", "program": "dft", "known_error": "In our tests on 11 semiconductors with no atom heavier than tellurium, r²SCAN's split-off energies were typically 5% under the measured ones (in Carrier and Wei, arXiv:cond-mat/0403409), while its gaps are usually too narrow, and its spin splittings have had only one test against measurement (Sakano et al., arXiv:1205.3005)."}, "notes": ["The bands, and so the gap, were made self-consistent with spin–orbit coupling, with no atom moved.", "The crystal has an inversion, which with time reversal keeps every level twofold, so no band's spins are split.", "Coordinates of k are in the reciprocal axes of the conventional cell.", "The remaining notes are on the crystal's structure and ground state.", "The gap of a halide in r²SCAN is typically 25 to 35% too narrow, by our tests."], "structure": {"cell": {"a": 6.199, "b": 6.395, "c": 10.738, "beta": 124.7}, "sites": [["K", "4e", 0.2673, 0.0525, 0.7503], ["Sr", "2a", 0, 0, 0], ["Cd", "2d", 0.5, 0, 0.5], ["F", "4e", 0.1569, 0.0419, 0.2601], ["F", "4e", 0.2678, 0.6988, 0.054], ["F", "4e", 0.3623, 0.215, 0.057]], "relaxed_in": "r²SCAN", "starting_structure": "a calculated one from the Alexandria database"}, "values": {"r²SCAN_gap_without_the_coupling_eV": 5.68, "r²SCAN_gap_with_the_coupling_eV": 5.66, "valence_top_at": "zone-boundary point k = (0.5, 0, 0)", "conduction_bottom_at": "Γ", "valence_spin_splitting_meV": 0, "valence_spin_splitting_coefficient_α_eV_Å": 0, "conduction_spin_splitting_meV": 0, "conduction_spin_splitting_coefficient_α_eV_Å": 0}, "ground_state": {"method": "r²SCAN", "program": "dft", "energy_above_hull_meV_per_atom": 34, "magnetic_order": "none"}, "notes_on_the_results": {"notes": ["Without the coupling, neither edge is a threefold level that lies clear of the other bands, so no split-off energy is given."]}, "run_times": {"this_property": ["r²SCAN+SOC single point with band energies (20 atoms, 36 k-points, with a search for the band edges over many further k-points): 39 s on 16 vCPUs (Intel Xeon)."]}}